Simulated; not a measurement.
{"formula": "LaP3O9", "space_group": "Cc", "property": "effective masses", "method": {"name": "r²SCAN without spin–orbit coupling or phonons, as the bare bands' conductivity masses, averaged over each edge's carriers at 300 K", "program": "The DFT code and BoltzTraP2 26.3.1"}, "notes": ["A carrier's mass is the harmonic mean over directions.", "The distance to the next band is the least at one k-point, among the states within 0.1 eV of the edge.", "A density-of-states mass gives the effective density of states at 300 K, and can lie under the conductivity mass where a band isn't parabolic.", "Values are capped at 50 mₑ. A heavier mass is only rough, and the interpolation's noise can make it far too light.", "Coordinates of k are in the reciprocal axes of the conventional cell.", "The remaining notes are on the crystal's structure and ground state.", "The gap in r²SCAN is typically 20 to 30% too narrow, by our tests."], "caution": "Some of these results are doubtful; see the notes after them.", "values": {"electron_mass_mₑ": "over 50", "electron_masses_by_direction_mₑ": {"at 18° from [101]": "over 50", "at 6° from [10−1]": "over 50", "along b": "over 50"}, "electron_density_of_states_mass_mₑ": 43, "effective_density_of_conduction_states_at_300_K_per_cm3": 7.1e+21, "conduction_bottom_at": "Γ", "distance_to_the_next_conduction_band_eV": 0.0, "hole_mass_mₑ": 11, "hole_masses_by_direction_mₑ": {"at 12° from c": 5.6, "at 12° from the normal to the bc plane": 17, "along b": 25}, "hole_density_of_states_mass_mₑ": 12, "effective_density_of_valence_states_at_300_K_per_cm3": 1e+21, "valence_top_at": "near k = (0.42, 0, 0.22)", "distance_to_the_next_valence_band_eV": 0.0}, "structure": {"cell": {"a": 14.829, "b": 6.913, "c": 10.387, "beta": 127.85}, "sites": [["La", "4a", 0, 0.2304, 0], ["P", "4a", 0.1585, 0.4086, 0.8389], ["P", "4a", 0.2568, 0.0953, 0.7739], ["P", "4a", 0.339, 0.3943, 0.6543], ["O", "4a", 0.0865, 0.3095, 0.8738], ["O", "4a", 0.1014, 0.4971, 0.6753], ["O", "4a", 0.1375, 0.0297, 0.645], ["O", "4a", 0.2302, 0.4242, 0.4688], ["O", "4a", 0.258, 0.2649, 0.8799], ["O", "4a", 0.3055, 0.1943, 0.6891], ["O", "4a", 0.3426, 0.0503, 0.3896], ["O", "4a", 0.3483, 0.4498, 0.2611], ["O", "4a", 0.4408, 0.3606, 0.6605]], "relaxed_in": "r²SCAN", "starting_structure": "a guess, made by putting other elements into another crystal's structure, and relaxing or resizing it with learned potentials"}, "ground_state": {"method": "r²SCAN", "program": "dft", "energy_above_hull_meV_per_atom": 28, "magnetic_order": "none"}, "notes_on_the_results": {"notes": ["The conduction band comes within 0.02 eV of its bottom at a point near k = (0.42, 0, 0.22) too.", "Electrons, whose edge lies at Γ: 270 mₑ at 18° from [101], 370 at 6° from [10−1] and 420 along b, with a harmonic mean of 340. Their band comes within 0.02 eV of that edge at a point near k = (0.42, 0, 0.22), where the gap counts as direct. Their density-of-states mass, with all bands and valleys, is 43.2 mₑ. At the edge's own wavevector, the next band lies 0.01 eV higher. Among the states within 0.1 eV of the edge, that vertical distance falls to zero.", "HSE06 puts a band edge in another valley, so the masses may differ from these.", "The remaining notes are on the crystal's structure and ground state.", "The crystal lies 28 meV per atom above another structure of this formula, a measured one (COD 1530369) in space group C222_1."], "on_the_method": {"known_error": "We have no test on bands as narrow as its electrons' and holes', whose masses depend strongly on the functional, and whose real carriers often hop as small polarons."}}, "run_times": {"this_property": ["r²SCAN single point with band energies, 5 runs (26 atoms, 24 k-points): from 18 s (bands at 44 k-points) to 65 s (bands at 320 k-points) on 16 vCPUs (AMD EPYC), summing to 3.4 min.", "r²SCAN single point with band energies (26 atoms, 24 k-points, bands at 1 k-point): 19 s on 4 vCPUs (AMD EPYC).", "BoltzTraP2, band interpolation and Boltzmann transport (26 atoms, 23 bands, 316 irreducible k-points): 10 s on 4 vCPUs (AMD EPYC).", "Together these used 56 vCPU-minutes."]}}